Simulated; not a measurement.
{"formula": "LaPtSb", "space_group": "F-43m", "property": "band gap", "method": {"name": "HSE06, without phonons or spin–orbit coupling, but for the values that name the coupling", "program": "dft", "known_error": "In our tests on nine compounds of Pd, Pt or Ir without moments, none an oxide, fluoride or chloride, HSE06 missed the measured gap by 0.3 eV on average, either way."}, "notes": ["The change that spin–orbit coupling makes to the gap is from HSE06 made self-consistent with it.", "The remaining notes are on the crystal's structure and ground state.", "The ground state's two gaps alone don't show whether spin–orbit coupling has inverted the bands."], "caution": "The crystal's structure or ground state is in some doubt; see the notes after the results.", "structure": {"cell": {"a": 6.809}, "sites": [["La", "4a", 0, 0, 0], ["Pt", "4c", 0.25, 0.25, 0.25], ["Sb", "4b", 0.5, 0.5, 0.5]], "relaxed_in": "r²SCAN+rVV10", "starting_structure": "a calculated one from the Alexandria database"}, "values": {"band_gap_eV": 0.88, "gap_type": "direct", "valence_top_at": "Γ", "conduction_bottom_at": "Γ", "least_direct_gap_eV": 0.88, "band_gap_with_spin_orbit_eV": 0.66, "least_direct_gap_with_spin_orbit_eV": 0.66}, "ground_state": {"method": "r²SCAN+rVV10", "program": "dft", "energy_above_hull_meV_per_atom": 55, "band_gap_eV": 0.4, "band_gap_with_spin_orbit_eV": 0.22, "magnetic_order": "none"}, "notes_on_the_results": {"notes": ["The remaining notes are on the crystal's structure and ground state.", "The crystal lies 55 meV per atom above another structure of this formula, one built by analogy with a form of PrPtSb, in space group P6_3mc."]}, "run_times": {"this_property": ["HSE06 single point with band energies (3 atoms, 6×6×6 k-mesh, bands at 1 k-point): 5 s on 16 vCPUs (AMD EPYC).", "HSE06+SOC single point with band energies, 2 runs (3 atoms, 6×6×6 k-mesh): 26 s (bands at 1 k-point) and 2.0 min (bands at 2 k-points) on 16 vCPUs.", "Together these used 41 vCPU-minutes."]}}